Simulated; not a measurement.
{"formula": "La2RuN3", "space_group": "Immm", "property": "electric field gradients and quadrupole couplings", "method": {"name": "r²SCAN", "program": "dft", "known_error": "In our tests on 74 crystals, none a known magnet or with a U, 83 quadrupole couplings lay typically 10% from the measured ones, but small ones can be far off, and in four salts with nearly degenerate d orbitals Fe's Mössbauer splittings were mostly 1.6 to 3 times too large."}, "notes": ["The gradients are for atoms at rest. Vzz is the tensor's principal value of largest size. A coupling is the size of eQVzz/h, for the isotope's tabulated quadrupole moment Q (Stone, IAEA, INDC(NDS)-0833, 2021). A site's number counts its element's sites in the structure's order.", "The gradients are those of the magnetic state, whose order, uneven filling of the orbitals or slight distortion can give a site a gradient or an asymmetry that the structure's symmetry forbids. Where it makes a site's atoms differ, the largest is given. An NQR line leaves out the hyperfine field of that order, which would split it.", "The remaining notes are on the crystal's structure and ground state.", "r²SCAN can give a metal moments that are too large, or that the real one lacks, and can choose the wrong order."], "caution": "Some of these results are doubtful; see the notes after them.", "structure": {"cell": {"a": 3.694, "b": 3.88, "c": 13.013}, "sites": [["La", "4i", 0, 0, 0.3519], ["Ru", "2a", 0, 0, 0], ["N", "2d", 0.5, 0, 0.5], ["N", "4i", 0, 0, 0.1606]], "relaxed_in": "r²SCAN", "starting_structure": "a calculated one, made by putting other elements into a structure from the Materials Project or the Crystallography Open Database and relaxing it with the learned potential PET-OMat"}, "values": {"sites": {"La": {"Vzz_1e21_V_per_m2": 1.06, "asymmetry": 0.75, "isotope": "139La", "quadrupole_coupling_size_MHz": 5.28, "highest_NQR_line_MHz": 1.06}, "Ru": {"Vzz_1e21_V_per_m2": 15.9, "asymmetry": 0.57, "isotope": "101Ru", "quadrupole_coupling_size_MHz": 176, "highest_NQR_line_MHz": 50.1}, "N1": {"Vzz_1e21_V_per_m2": 3.03, "asymmetry": 0.11, "Vzz_axis": "along a", "isotope": "14N", "quadrupole_coupling_size_MHz": 1.5, "highest_NQR_line_MHz": 1.16}, "N2": {"Vzz_1e21_V_per_m2": -2.09, "asymmetry": 0.42, "Vzz_axis": "along b", "isotope": "14N", "quadrupole_coupling_size_MHz": 1.03, "highest_NQR_line_MHz": 0.882}}}, "ground_state": {"method": "r²SCAN", "program": "dft", "energy_above_hull_meV_per_atom": 0, "magnetic_order": "antiferromagnetic"}, "notes_on_the_results": {"notes": ["By Löwdin's projections, N1's p orbital along the axis of Vzz holds 1.30 electrons, and the two across it 1.38 each on average; N2's p orbital along the axis of Vzz holds 1.43 electrons, and the two across it 1.35 each on average. These counts move charge from anions to cations, so they compare only between sites with like neighbours, and to about 0.03 electron. In our tests an imbalance of under 0.2 electron followed the gradient poorly.", "At La and Ru, a coarser mesh of k-points may change the gradient by up to a quarter, or by 0.04 × 10²¹ V/m² where it is small.", "The remaining notes are on the crystal's structure and ground state.", "The ground state's bands, in r²SCAN, touch or overlap only slightly, and that functional can close a real gap.", "The ground state leaves out spin–orbit coupling, which is strong on Ru, and can change or remove the moments, and with them the order and any gap."]}, "run_times": {"this_property": ["r²SCAN single point with electric field gradients, 2 runs (12 atoms, spin-polarised): 35 s (504 k-points) and 55 s (972 k-points) on 16 vCPUs (AMD EPYC).", "r²SCAN single point (12 atoms, 504 k-points, spin-polarised): 44 s on 16 vCPUs (AMD EPYC).", "Together these used 36 vCPU-minutes."]}}